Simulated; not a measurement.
{"material": "amorphous Zr₀.₈Sc₀.₂O₁.₉ on GaN", "family": "amorphous insulators on GaN and silicon carbide", "design": {"channel": "GaN", "host": "Zr", "guest": "Sc", "share": 0.2, "nitrogen": 0}, "what": "one periodic stack of amorphous Zr₀.₈Sc₀.₂O₁.₉ and GaN(0001), with two interfaces", "formula": "Ga120Sc8Zr32H18N120O85", "method": "Quenched from the melt with the learned potential PET-MAD, and partly relaxed in r²SCAN with the channel's inner planes held. The barriers use this stack's line-up, HSE06 edges for the channel, and dielectric-dependent PBE0 edges for the vibrating glass. The channel is two mirrored halves, whose backs are capped with hydrogen and face each other across a gap.", "check_against_measurements": {"summary": "Barriers for holes were compared with 18 photoemission values from three groups, mostly of simple oxides on GaN. A change of insulator within one group's values was 0.63 eV off, against 1.03 eV for predicting no change, but among the metal oxides alone it was hardly better than predicting no change. Barriers for electrons failed the same check (1.6 eV off, no better than no change), and oxynitrides, the interface's own dipole and the other properties are unchecked.", "properties": {"barrier for holes": {"bar": "missed, with an error in a change of 0.63 eV, where 0.5 was allowed and predicting no change gives 1.03", "least_change_taken_as_resolved": "0.65 eV"}}, "failed": {"barrier for electrons": "an error in a change of 1.63 eV, against a bar of 0.50 and 1.60 for predicting no change"}}, "known_limit": "Against 12 measured cases on GaN and SiC, ten of this method's conduction edges were within about 0.8 eV, as often high as low. MgO's was about 3 eV too low, and that of an oxide of Al and Ti 1.5 eV too high. So a change in the barrier for electrons between insulators was no better than predicting none.", "caveats": ["By our own rule, a cell is partly crystallised if its cations' strongest Bragg peak is over half a perfect crystal's. Glassy ones have 0.15 to 0.4 of it, and some lie between.", "The hybrid's gaps of these glasses can miss those of real films by about 2 eV either way. Silica's is 9.9 eV against a measured 8.9 (Afanas'ev and Stesmans, 2000), and MgO's barriers on GaN are 2.3 eV for holes and 0.1 for electrons, against a measured 1.2 and 2.8 (Supardan and colleagues, 2019)."], "against_photoemission": "This very pair wasn't compared. In the check's ZrO₂ on GaN, the insulator's conduction edge over the channel's valence edge is 0.32 eV below one group's measured value, and the barrier for holes is 0.75 eV above one group's measured value. This design may miss by another amount.", "quench_ps": 13.8, "partly_crystallised": false, "strongest_bragg_peak_of_the_cations": 0.315, "barriers_ev": {"electrons": 1.317, "holes": 1.252}, "r2scan_gap_at_one_k_point_ev": 2.351, "largest_force_left_ev_angstrom": 0.125, "structure_from_learned_potential": {"lattice_angstrom": [[9.567, 5.524, 0.0], [-9.567, 5.524, 0.0], [0.0, 0.0, 47.068]], "sites_fractional": [["Ga", 0.9985, 0.5009, 0.5941], ["Ga", 0.1685, 0.8328, 0.5952], ["Ga", 0.9946, 0.9931, 0.5952], ["Ga", 0.165, 0.3343, 0.5942], ["Ga", 0.3334, 0.6668, 0.597], ["Ga", 0.3352, 0.1634, 0.5957], ["Ga", 0.497, 0.4968, 0.5982], ["Ga", 0.6686, 0.8346, 0.5973], ["Ga", 0.5016, 0.0004, 0.5947], ["Ga", 0.6655, 0.3306, 0.5963], ["Ga", 0.8332, 0.6647, 0.5969], ["Ga", 0.838, 0.1666, 0.5961], ["N", 0.168, 0.6662, 0.5821], ["N", 0.3345, 0.9994, 0.5816], ["N", 0.1652, 0.1635, 0.5837], ["N", 0.3351, 0.5012, 0.5825], ["N", 0.5008, 0.8317, 0.583], ["N", 0.4999, 0.3331, 0.5828], ["N", 0.6652, 0.6651, 0.5841], ["N", 0.8311, 0.9973, 0.5816], ["N", 0.6706, 0.1671, 0.5826], ["N", 0.8299, 0.4981, 0.5823], ["N", 0.9988, 0.8287, 0.5817], ["N", 0.9998, 0.3346, 0.5814], ["Ga", 0.1674, 0.6668, 0.5408], ["Ga", 0.3333, 0.9999, 0.5406], ["Ga", 0.1664, 0.1658, 0.5413], ["Ga", 0.3345, 0.501, 0.5412], ["Ga", 0.5003, 0.8326, 0.5413], ["Ga", 0.5003, 0.334, 0.5413], ["Ga", 0.6664, 0.6665, 0.5419], ["Ga", 0.8325, 0.9992, 0.5408], ["Ga", 0.6677, 0.1671, 0.5411], ["Ga", 0.8326, 0.5, 0.5409], ["Ga", 0.9995, 0.8322, 0.5408], ["Ga", 0.9996, 0.3333, 0.5404], ["N", 0.0, 0.5, 0.5273], ["N", 0.1667, 0.8333, 0.5273], ["N", 0.0, 0.0, 0.5273], ["N", 0.1667, 0.3333, 0.5273], ["N", 0.3333, 0.6667, 0.5273], ["N", 0.3333, 0.1667, 0.5273], ["N", 0.5, 0.5, 0.5273], ["N", 0.6667, 0.8333, 0.5273], ["N", 0.5, 0.0, 0.5273], ["N", 0.6667, 0.3333, 0.5273], ["N", 0.8333, 0.6667, 0.5273], ["N", 0.8333, 0.1667, 0.5273], ["Ga", 0.0, 0.5, 0.4858], ["Ga", 0.1667, 0.8333, 0.4858], ["Ga", 0.0, 0.0, 0.4858], ["Ga", 0.1667, 0.3333, 0.4858], ["Ga", 0.3333, 0.6667, 0.4858], ["Ga", 0.3333, 0.1667, 0.4858], ["Ga", 0.5, 0.5, 0.4858], ["Ga", 0.6667, 0.8333, 0.4858], ["Ga", 0.5, 0.0, 0.4858], ["Ga", 0.6667, 0.3333, 0.4858], ["Ga", 0.8333, 0.6667, 0.4858], ["Ga", 0.8333, 0.1667, 0.4858], ["N", 0.1667, 0.6667, 0.4722], ["N", 0.3333, 1.0, 0.4722], ["N", 0.1667, 0.1667, 0.4722], ["N", 0.3333, 0.5, 0.4722], ["N", 0.5, 0.8333, 0.4722], ["N", 0.5, 0.3333, 0.4722], ["N", 0.6667, 0.6667, 0.4722], ["N", 0.8333, 1.0, 0.4722], ["N", 0.6667, 0.1667, 0.4722], ["N", 0.8333, 0.5, 0.4722], ["N", 0.0, 0.8333, 0.4722], ["N", 1.0, 0.3333, 0.4722], ["Ga", 0.1667, 0.6667, 0.4306], ["Ga", 0.3333, 1.0, 0.4306], ["Ga", 0.1667, 0.1667, 0.4306], ["Ga", 0.3333, 0.5, 0.4306], ["Ga", 0.5, 0.8333, 0.4306], ["Ga", 0.5, 0.3333, 0.4306], ["Ga", 0.6667, 0.6667, 0.4306], ["Ga", 0.8333, 1.0, 0.4306], ["Ga", 0.6667, 0.1667, 0.4306], ["Ga", 0.8333, 0.5, 0.4306], ["Ga", 0.0, 0.8333, 0.4306], ["Ga", 1.0, 0.3333, 0.4306], ["N", 0.0, 0.5, 0.417], ["N", 0.1667, 0.8333, 0.417], ["N", 0.0, 0.0, 0.417], ["N", 0.1667, 0.3333, 0.417], ["N", 0.3333, 0.6667, 0.417], ["N", 0.3333, 0.1667, 0.417], ["N", 0.5, 0.5, 0.417], ["N", 0.6667, 0.8333, 0.417], ["N", 0.5, 0.0, 0.417], ["N", 0.6667, 0.3333, 0.417], ["N", 0.8333, 0.6667, 0.417], ["N", 0.8333, 0.1667, 0.417], ["Ga", 0.0, 0.5, 0.3754], ["Ga", 0.1667, 0.8333, 0.3754], ["Ga", 0.0, 0.0, 0.3754], ["Ga", 0.1667, 0.3333, 0.3754], ["Ga", 0.3333, 0.6667, 0.3754], ["Ga", 0.3333, 0.1667, 0.3754], ["Ga", 0.5, 0.5, 0.3754], ["Ga", 0.6667, 0.8333, 0.3754], ["Ga", 0.5, 0.0, 0.3754], ["Ga", 0.6667, 0.3333, 0.3754], ["Ga", 0.8333, 0.6667, 0.3754], ["Ga", 0.8333, 0.1667, 0.3754], ["N", 0.1667, 0.6667, 0.3618], ["N", 0.3333, 1.0, 0.3618], ["N", 0.1667, 0.1667, 0.3618], ["N", 0.3333, 0.5, 0.3618], ["N", 0.5, 0.8333, 0.3618], ["N", 0.5, 0.3333, 0.3618], ["N", 0.6667, 0.6667, 0.3618], ["N", 0.8333, 1.0, 0.3618], ["N", 0.6667, 0.1667, 0.3618], ["N", 0.8333, 0.5, 0.3618], ["N", 0.0, 0.8333, 0.3618], ["N", 1.0, 0.3333, 0.3618], ["H", 0.3333, 1.0, 0.3401], ["H", 0.1667, 0.1667, 0.3401], ["H", 0.3333, 0.5, 0.3401], ["H", 0.5, 0.8333, 0.3401], ["H", 0.6667, 0.6667, 0.3401], ["H", 0.6667, 0.1667, 0.3401], ["H", 0.8333, 0.5, 0.3401], ["H", 0.0, 0.8333, 0.3401], ["H", 1.0, 0.3333, 0.3401], ["Ga", 0.0028, 0.5056, 0.9998], ["Ga", 0.1717, 0.8363, 0.0009], ["Ga", 0.0024, 0.0041, 0.9995], ["Ga", 0.1691, 0.3374, 0.0016], ["Ga", 0.334, 0.6707, 0.0003], ["Ga", 0.3329, 0.1689, 0.9982], ["Ga", 0.5026, 0.5064, 1.0], ["Ga", 0.6665, 0.8369, 0.0033], ["Ga", 0.4989, 0.0021, 0.0009], ["Ga", 0.6689, 0.3354, 0.9988], ["Ga", 0.8335, 0.6703, 0.0014], ["Ga", 0.8375, 0.1693, 0.9981], ["N", 0.1684, 0.6693, 0.0143], ["N", 0.3354, 0.0058, 0.0141], ["N", 0.1682, 0.17, 0.0137], ["N", 0.3351, 0.5042, 0.0139], ["N", 0.4981, 0.835, 0.0147], ["N", 0.5007, 0.3364, 0.0118], ["N", 0.6675, 0.6697, 0.0148], ["N", 0.837, 0.0047, 0.0137], ["N", 0.6708, 0.1691, 0.0126], ["N", 0.8341, 0.5029, 0.0138], ["N", 0.003, 0.8373, 0.013], ["N", 0.9998, 0.336, 0.0128], ["Ga", 0.1668, 0.6668, 0.0553], ["Ga", 0.3338, 0.0012, 0.0552], ["Ga", 0.1673, 0.1668, 0.055], ["Ga", 0.3339, 0.5009, 0.0553], ["Ga", 0.4991, 0.8333, 0.0557], ["Ga", 0.5, 0.3333, 0.0542], ["Ga", 0.6667, 0.6664, 0.0558], ["Ga", 0.8348, 0.0017, 0.0552], ["Ga", 0.6679, 0.1673, 0.0545], ["Ga", 0.8334, 0.5, 0.055], ["Ga", 0.0005, 0.8341, 0.0549], ["Ga", 0.9994, 0.3334, 0.0548], ["N", 0.0, 0.5, 0.0688], ["N", 0.1667, 0.8333, 0.0688], ["N", 0.0, 0.0, 0.0688], ["N", 0.1667, 0.3333, 0.0688], ["N", 0.3333, 0.6667, 0.0688], ["N", 0.3333, 0.1667, 0.0688], ["N", 0.5, 0.5, 0.0688], ["N", 0.6667, 0.8333, 0.0688], ["N", 0.5, 0.0, 0.0688], ["N", 0.6667, 0.3333, 0.0688], ["N", 0.8333, 0.6667, 0.0688], ["N", 0.8333, 0.1667, 0.0688], ["Ga", 0.0, 0.5, 0.1104], ["Ga", 0.1667, 0.8333, 0.1104], ["Ga", 0.0, 0.0, 0.1104], ["Ga", 0.1667, 0.3333, 0.1104], ["Ga", 0.3333, 0.6667, 0.1104], ["Ga", 0.3333, 0.1667, 0.1104], ["Ga", 0.5, 0.5, 0.1104], ["Ga", 0.6667, 0.8333, 0.1104], ["Ga", 0.5, 0.0, 0.1104], ["Ga", 0.6667, 0.3333, 0.1104], ["Ga", 0.8333, 0.6667, 0.1104], ["Ga", 0.8333, 0.1667, 0.1104], ["N", 0.1667, 0.6667, 0.124], ["N", 0.3333, 1.0, 0.124], ["N", 0.1667, 0.1667, 0.124], ["N", 0.3333, 0.5, 0.124], ["N", 0.5, 0.8333, 0.124], ["N", 0.5, 0.3333, 0.124], ["N", 0.6667, 0.6667, 0.124], ["N", 0.8333, 1.0, 0.124], ["N", 0.6667, 0.1667, 0.124], ["N", 0.8333, 0.5, 0.124], ["N", 0.0, 0.8333, 0.124], ["N", 1.0, 0.3333, 0.124], ["Ga", 0.1667, 0.6667, 0.1655], ["Ga", 0.3333, 1.0, 0.1655], ["Ga", 0.1667, 0.1667, 0.1655], ["Ga", 0.3333, 0.5, 0.1655], ["Ga", 0.5, 0.8333, 0.1655], ["Ga", 0.5, 0.3333, 0.1655], ["Ga", 0.6667, 0.6667, 0.1655], ["Ga", 0.8333, 1.0, 0.1655], ["Ga", 0.6667, 0.1667, 0.1655], ["Ga", 0.8333, 0.5, 0.1655], ["Ga", 0.0, 0.8333, 0.1655], ["Ga", 1.0, 0.3333, 0.1655], ["N", 0.0, 0.5, 0.1791], ["N", 0.1667, 0.8333, 0.1791], ["N", 0.0, 0.0, 0.1791], ["N", 0.1667, 0.3333, 0.1791], ["N", 0.3333, 0.6667, 0.1791], ["N", 0.3333, 0.1667, 0.1791], ["N", 0.5, 0.5, 0.1791], ["N", 0.6667, 0.8333, 0.1791], ["N", 0.5, 0.0, 0.1791], ["N", 0.6667, 0.3333, 0.1791], ["N", 0.8333, 0.6667, 0.1791], ["N", 0.8333, 0.1667, 0.1791], ["Ga", 0.0, 0.5, 0.2207], ["Ga", 0.1667, 0.8333, 0.2207], ["Ga", 0.0, 0.0, 0.2207], ["Ga", 0.1667, 0.3333, 0.2207], ["Ga", 0.3333, 0.6667, 0.2207], ["Ga", 0.3333, 0.1667, 0.2207], ["Ga", 0.5, 0.5, 0.2207], ["Ga", 0.6667, 0.8333, 0.2207], ["Ga", 0.5, 0.0, 0.2207], ["Ga", 0.6667, 0.3333, 0.2207], ["Ga", 0.8333, 0.6667, 0.2207], ["Ga", 0.8333, 0.1667, 0.2207], ["N", 0.1667, 0.6667, 0.2343], ["N", 0.3333, 1.0, 0.2343], ["N", 0.1667, 0.1667, 0.2343], ["N", 0.3333, 0.5, 0.2343], ["N", 0.5, 0.8333, 0.2343], ["N", 0.5, 0.3333, 0.2343], ["N", 0.6667, 0.6667, 0.2343], ["N", 0.8333, 1.0, 0.2343], ["N", 0.6667, 0.1667, 0.2343], ["N", 0.8333, 0.5, 0.2343], ["N", 0.0, 0.8333, 0.2343], ["N", 1.0, 0.3333, 0.2343], ["H", 0.3333, 1.0, 0.256], ["H", 0.1667, 0.1667, 0.256], ["H", 0.3333, 0.5, 0.256], ["H", 0.5, 0.8333, 0.256], ["H", 0.6667, 0.6667, 0.256], ["H", 0.6667, 0.1667, 0.256], ["H", 0.8333, 0.5, 0.256], ["H", 0.0, 0.8333, 0.256], ["H", 1.0, 0.3333, 0.256], ["O", 0.6664, 0.836, 0.6379], ["O", 0.263, 0.4315, 0.6841], ["O", 0.7584, 0.5688, 0.8532], ["O", 0.4432, 0.9177, 0.859], ["O", 0.0778, 0.7575, 0.9143], ["Zr", 0.8556, 0.0213, 0.6615], ["O", 0.8943, 0.6768, 0.8026], ["O", 0.6986, 0.5414, 0.6865], ["O", 0.7585, 0.6174, 0.9096], ["O", 0.4711, 0.8389, 0.9139], ["O", 0.9152, 0.11, 0.7047], ["Sc", 0.8234, 0.2761, 0.8822], ["O", 0.1606, 0.842, 0.6337], ["O", 0.22, 0.5809, 0.9083], ["Zr", 0.2864, 0.2912, 0.6598], ["O", 0.9839, 0.8919, 0.7477], ["Zr", 0.8276, 0.4631, 0.6627], ["Zr", 0.7059, 0.5335, 0.7858], ["Zr", 0.1758, 0.9912, 0.9369], ["O", 0.9608, 0.2186, 0.8972], ["Zr", 0.4985, 0.148, 0.6614], ["O", 0.7847, 0.0281, 0.8597], ["O", 0.2081, 0.8791, 0.8093], ["O", 0.3182, 0.6641, 0.9605], ["O", 0.8277, 0.6499, 0.637], ["O", 0.1744, 0.347, 0.9617], ["O", 0.7641, 0.3962, 0.8034], ["O", 0.3995, 0.7418, 0.8048], ["Zr", 0.9402, 0.6813, 0.8835], ["Zr", 0.5827, 0.4997, 0.8806], ["O", 0.9634, 0.9495, 0.8183], ["O", 0.3254, 0.4615, 0.7916], ["Zr", 0.6507, 0.9968, 0.9394], ["Zr", 0.0864, 0.9349, 0.7904], ["O", 0.5336, 0.0745, 0.797], ["O", 0.2844, 0.5936, 0.8501], ["Zr", 0.9718, 0.0552, 0.8697], ["O", 0.2233, 0.3486, 0.9086], ["O", 0.9618, 0.6489, 0.6828], ["Sc", 0.5041, 0.8598, 0.6619], ["O", 0.5265, 0.3135, 0.8953], ["O", 0.9555, 0.3952, 0.6832], ["O", 0.6213, 0.0534, 0.7344], ["Zr", 0.059, 0.0498, 0.7147], ["Zr", 0.3408, 0.3199, 0.7661], ["O", 0.8113, 0.665, 0.9618], ["O", 0.6833, 0.0287, 0.676], ["O", 0.8727, 0.4615, 0.9004], ["O", 0.189, 0.4723, 0.7412], ["O", 0.1123, 0.118, 0.6727], ["Zr", 0.8405, 0.5081, 0.9411], ["Zr", 0.9056, 0.7185, 0.7196], ["Sc", 0.2657, 0.6033, 0.7753], ["Zr", 0.0166, 0.8311, 0.6581], ["O", 0.0554, 0.676, 0.7345], ["Zr", 0.488, 0.0733, 0.7571], ["O", 0.2212, 0.6404, 0.6925], ["O", 0.4239, 0.4439, 0.8515], ["O", 0.692, 0.3484, 0.9601], ["Sc", 0.4553, 0.6077, 0.8246], ["O", 0.6665, 0.8457, 0.9642], ["O", 0.4889, 0.4901, 0.6379], ["Sc", 0.6409, 0.6524, 0.6593], ["O", 0.4253, 0.2698, 0.6866], ["O", 0.1337, 0.2332, 0.8523], ["Sc", 0.3057, 0.2606, 0.8317], ["O", 0.2288, 0.1493, 0.7932], ["O", 0.0725, 0.6836, 0.8523], ["O", 0.0767, 0.0614, 0.9074], ["Sc", 0.0339, 0.4875, 0.7228], ["Zr", 0.4803, 0.1195, 0.8844], ["Zr", 0.6732, 0.7035, 0.9375], ["O", 0.6648, 0.2317, 0.8557], ["O", 0.8618, 0.3375, 0.7378], ["Zr", 0.9532, 0.5269, 0.8241], ["O", 0.849, 0.151, 0.9569], ["Zr", 0.1631, 0.4269, 0.8741], ["O", 0.9521, 0.9419, 0.6329], ["O", 0.5062, 0.59, 0.9087], ["O", 0.5036, 0.2629, 0.7494], ["Zr", 0.1575, 0.5078, 0.6573], ["O", 0.3223, 0.6719, 0.6367], ["O", 0.5026, 0.008, 0.6336], ["O", 0.3243, 0.9862, 0.9102], ["O", 0.6485, 0.1068, 0.9029], ["O", 0.6686, 0.2823, 0.6906], ["O", 0.9926, 0.5013, 0.6336], ["O", 0.5029, 0.99, 0.9622], ["O", 0.5204, 0.7035, 0.6854], ["Zr", 0.3665, 0.5884, 0.7141], ["O", 0.5028, 0.5453, 0.9612], ["Zr", 0.0398, 0.1894, 0.935], ["O", 0.4042, 0.9588, 0.6858], ["Zr", 0.5746, 0.395, 0.7147], ["O", 0.2908, 0.9531, 0.7481], ["O", 0.3568, 0.1735, 0.6354], ["Zr", 0.5768, 0.2347, 0.8201], ["O", 0.4541, 0.4717, 0.7327], ["O", 0.0026, 0.5273, 0.9612], ["O", 0.1197, 0.9013, 0.699], ["O", 0.9229, 0.8465, 0.8693], ["O", 0.7249, 0.8837, 0.9114], ["Sc", 0.7997, 0.7614, 0.8322], ["Zr", 0.6024, 0.8808, 0.8771], ["O", 0.8816, 0.1579, 0.6331], ["Zr", 0.2743, 0.7703, 0.929], ["O", 0.3052, 0.1485, 0.9595], ["Zr", 0.7773, 0.1839, 0.7103], ["O", 0.1114, 0.5852, 0.7998], ["O", 0.666, 0.3183, 0.6361], ["O", 0.3991, 0.1589, 0.8463], ["O", 0.6113, 0.7318, 0.8541], ["O", 0.8647, 0.843, 0.6884], ["O", 0.5029, 0.3585, 0.8005], ["O", 0.0176, 0.0191, 0.9599], ["O", 0.3625, 0.7409, 0.7395], ["O", 0.2002, 0.1989, 0.7372], ["Zr", 0.2847, 0.7795, 0.833], ["O", 0.9816, 0.3968, 0.8527], ["Zr", 0.3269, 0.5093, 0.9357], ["Zr", 0.2515, 0.8257, 0.7149], ["O", 0.1795, 0.3588, 0.6333], ["O", 0.6398, 0.6548, 0.802], ["O", 0.7423, 0.5617, 0.7433], ["O", 0.1953, 0.8484, 0.9618]]}, "structure_after_r2scan": {"lattice_angstrom": [[9.567, 5.524, 0.0], [-9.567, 5.524, 0.0], [0.0, 0.0, 47.068]], "sites_fractional": [["Ga", 0.9971, 0.4979, 0.5942], ["Ga", 0.167, 0.8309, 0.595], ["Ga", 0.9928, 0.9906, 0.5949], ["Ga", 0.1643, 0.3309, 0.5944], ["Ga", 0.3307, 0.6632, 0.5971], ["Ga", 0.3344, 0.1609, 0.5956], ["Ga", 0.4964, 0.4946, 0.5985], ["Ga", 0.6661, 0.8312, 0.5971], ["Ga", 0.4995, 0.997, 0.5947], ["Ga", 0.6639, 0.3276, 0.5966], ["Ga", 0.831, 0.6623, 0.5968], ["Ga", 0.836, 0.1641, 0.5962], ["N", 0.1663, 0.6637, 0.5822], ["N", 0.3333, 0.9971, 0.5815], ["N", 0.1645, 0.1608, 0.5836], ["N", 0.3339, 0.4985, 0.5828], ["N", 0.4985, 0.8284, 0.5831], ["N", 0.4991, 0.331, 0.583], ["N", 0.6636, 0.6628, 0.5839], ["N", 0.8291, 0.9952, 0.5817], ["N", 0.6685, 0.1643, 0.5826], ["N", 0.8286, 0.4954, 0.5825], ["N", 0.9972, 0.8264, 0.5816], ["N", 0.999, 0.3316, 0.5817], ["Ga", 0.1672, 0.6666, 0.5409], ["Ga", 0.3333, 0.9998, 0.5405], ["Ga", 0.1665, 0.1656, 0.5412], ["Ga", 0.3344, 0.5007, 0.5413], ["Ga", 0.4999, 0.8323, 0.5413], ["Ga", 0.5004, 0.3339, 0.5414], ["Ga", 0.6661, 0.6661, 0.5419], ["Ga", 0.8322, 0.9992, 0.5408], ["Ga", 0.6675, 0.1669, 0.5411], ["Ga", 0.8323, 0.4996, 0.541], ["Ga", 0.9993, 0.8319, 0.5407], ["Ga", 0.9996, 0.3329, 0.5406], ["N", 0.0, 0.5, 0.5273], ["N", 0.1667, 0.8333, 0.5273], ["N", 0.0, 0.0, 0.5273], ["N", 0.1667, 0.3333, 0.5273], ["N", 0.3333, 0.6667, 0.5273], ["N", 0.3333, 0.1667, 0.5273], ["N", 0.5, 0.5, 0.5273], ["N", 0.6667, 0.8333, 0.5273], ["N", 0.5, 0.0, 0.5273], ["N", 0.6667, 0.3333, 0.5273], ["N", 0.8333, 0.6667, 0.5273], ["N", 0.8333, 0.1667, 0.5273], ["Ga", 0.0, 0.5, 0.4858], ["Ga", 0.1667, 0.8333, 0.4858], ["Ga", 0.0, 0.0, 0.4858], ["Ga", 0.1667, 0.3333, 0.4858], ["Ga", 0.3333, 0.6667, 0.4858], ["Ga", 0.3333, 0.1667, 0.4858], ["Ga", 0.5, 0.5, 0.4858], ["Ga", 0.6667, 0.8333, 0.4858], ["Ga", 0.5, 0.0, 0.4858], ["Ga", 0.6667, 0.3333, 0.4858], ["Ga", 0.8333, 0.6667, 0.4858], ["Ga", 0.8333, 0.1667, 0.4858], ["N", 0.1667, 0.6667, 0.4722], ["N", 0.3333, 1.0, 0.4722], ["N", 0.1667, 0.1667, 0.4722], ["N", 0.3333, 0.5, 0.4722], ["N", 0.5, 0.8333, 0.4722], ["N", 0.5, 0.3333, 0.4722], ["N", 0.6667, 0.6667, 0.4722], ["N", 0.8333, 1.0, 0.4722], ["N", 0.6667, 0.1667, 0.4722], ["N", 0.8333, 0.5, 0.4722], ["N", 0.0, 0.8333, 0.4722], ["N", 1.0, 0.3333, 0.4722], ["Ga", 0.1667, 0.6667, 0.4306], ["Ga", 0.3333, 1.0, 0.4306], ["Ga", 0.1667, 0.1667, 0.4306], ["Ga", 0.3333, 0.5, 0.4306], ["Ga", 0.5, 0.8333, 0.4306], ["Ga", 0.5, 0.3333, 0.4306], ["Ga", 0.6667, 0.6667, 0.4306], ["Ga", 0.8333, 1.0, 0.4306], ["Ga", 0.6667, 0.1667, 0.4306], ["Ga", 0.8333, 0.5, 0.4306], ["Ga", 0.0, 0.8333, 0.4306], ["Ga", 1.0, 0.3333, 0.4306], ["N", 0.0, 0.5, 0.417], ["N", 0.1667, 0.8333, 0.417], ["N", 0.0, 0.0, 0.417], ["N", 0.1667, 0.3333, 0.417], ["N", 0.3333, 0.6667, 0.417], ["N", 0.3333, 0.1667, 0.417], ["N", 0.5, 0.5, 0.417], ["N", 0.6667, 0.8333, 0.417], ["N", 0.5, 0.0, 0.417], ["N", 0.6667, 0.3333, 0.417], ["N", 0.8333, 0.6667, 0.417], ["N", 0.8333, 0.1667, 0.417], ["Ga", 0.0, 0.5, 0.3754], ["Ga", 0.1667, 0.8333, 0.3754], ["Ga", 0.0, 0.0, 0.3754], ["Ga", 0.1667, 0.3333, 0.3754], ["Ga", 0.3333, 0.6667, 0.3754], ["Ga", 0.3333, 0.1667, 0.3754], ["Ga", 0.5, 0.5, 0.3754], ["Ga", 0.6667, 0.8333, 0.3754], ["Ga", 0.5, 0.0, 0.3754], ["Ga", 0.6667, 0.3333, 0.3754], ["Ga", 0.8333, 0.6667, 0.3754], ["Ga", 0.8333, 0.1667, 0.3754], ["N", 0.1667, 0.6667, 0.3618], ["N", 0.3333, 1.0, 0.3618], ["N", 0.1667, 0.1667, 0.3618], ["N", 0.3333, 0.5, 0.3618], ["N", 0.5, 0.8333, 0.3618], ["N", 0.5, 0.3333, 0.3618], ["N", 0.6667, 0.6667, 0.3618], ["N", 0.8333, 1.0, 0.3618], ["N", 0.6667, 0.1667, 0.3618], ["N", 0.8333, 0.5, 0.3618], ["N", 0.0, 0.8333, 0.3618], ["N", 1.0, 0.3333, 0.3618], ["H", 0.3333, 1.0, 0.3401], ["H", 0.1667, 0.1667, 0.3401], ["H", 0.3333, 0.5, 0.3401], ["H", 0.5, 0.8333, 0.3401], ["H", 0.6667, 0.6667, 0.3401], ["H", 0.6667, 0.1667, 0.3401], ["H", 0.8333, 0.5, 0.3401], ["H", 0.0, 0.8333, 0.3401], ["H", 1.0, 0.3333, 0.3401], ["Ga", 0.0024, 0.5062, 0.9998], ["Ga", 0.1721, 0.837, 0.0008], ["Ga", 0.0031, 0.005, 0.9995], ["Ga", 0.1693, 0.3378, 0.0015], ["Ga", 0.3337, 0.6707, 0.0002], ["Ga", 0.3335, 0.1696, 0.9984], ["Ga", 0.5025, 0.5072, 1.0], ["Ga", 0.6668, 0.8372, 0.0029], ["Ga", 0.4996, 0.0021, 0.0007], ["Ga", 0.6689, 0.3359, 0.9988], ["Ga", 0.8334, 0.6706, 0.0013], ["Ga", 0.8373, 0.1692, 0.998], ["N", 0.1687, 0.67, 0.0142], ["N", 0.3363, 0.0063, 0.014], ["N", 0.1689, 0.1708, 0.0138], ["N", 0.3351, 0.5047, 0.0139], ["N", 0.4985, 0.8349, 0.0145], ["N", 0.5011, 0.3373, 0.0119], ["N", 0.6677, 0.6704, 0.0148], ["N", 0.8373, 0.005, 0.0137], ["N", 0.671, 0.1697, 0.0126], ["N", 0.8339, 0.5034, 0.014], ["N", 0.0033, 0.8377, 0.0129], ["N", 1.0, 0.3364, 0.0127], ["Ga", 0.1669, 0.667, 0.0553], ["Ga", 0.3339, 0.0013, 0.0551], ["Ga", 0.1674, 0.167, 0.055], ["Ga", 0.3338, 0.5009, 0.0552], ["Ga", 0.4991, 0.8333, 0.0556], ["Ga", 0.5, 0.3335, 0.0542], ["Ga", 0.6667, 0.6666, 0.0557], ["Ga", 0.8347, 0.0016, 0.0551], ["Ga", 0.6679, 0.1674, 0.0545], ["Ga", 0.8332, 0.5001, 0.055], ["Ga", 0.0005, 0.8341, 0.0548], ["Ga", 0.9993, 0.3334, 0.0547], ["N", 0.0, 0.5, 0.0688], ["N", 0.1667, 0.8333, 0.0688], ["N", 0.0, 0.0, 0.0688], ["N", 0.1667, 0.3333, 0.0688], ["N", 0.3333, 0.6667, 0.0688], ["N", 0.3333, 0.1667, 0.0688], ["N", 0.5, 0.5, 0.0688], ["N", 0.6667, 0.8333, 0.0688], ["N", 0.5, 0.0, 0.0688], ["N", 0.6667, 0.3333, 0.0688], ["N", 0.8333, 0.6667, 0.0688], ["N", 0.8333, 0.1667, 0.0688], ["Ga", 0.0, 0.5, 0.1104], ["Ga", 0.1667, 0.8333, 0.1104], ["Ga", 0.0, 0.0, 0.1104], ["Ga", 0.1667, 0.3333, 0.1104], ["Ga", 0.3333, 0.6667, 0.1104], ["Ga", 0.3333, 0.1667, 0.1104], ["Ga", 0.5, 0.5, 0.1104], ["Ga", 0.6667, 0.8333, 0.1104], ["Ga", 0.5, 0.0, 0.1104], ["Ga", 0.6667, 0.3333, 0.1104], ["Ga", 0.8333, 0.6667, 0.1104], ["Ga", 0.8333, 0.1667, 0.1104], ["N", 0.1667, 0.6667, 0.124], ["N", 0.3333, 1.0, 0.124], ["N", 0.1667, 0.1667, 0.124], ["N", 0.3333, 0.5, 0.124], ["N", 0.5, 0.8333, 0.124], ["N", 0.5, 0.3333, 0.124], ["N", 0.6667, 0.6667, 0.124], ["N", 0.8333, 1.0, 0.124], ["N", 0.6667, 0.1667, 0.124], ["N", 0.8333, 0.5, 0.124], ["N", 0.0, 0.8333, 0.124], ["N", 1.0, 0.3333, 0.124], ["Ga", 0.1667, 0.6667, 0.1655], ["Ga", 0.3333, 1.0, 0.1655], ["Ga", 0.1667, 0.1667, 0.1655], ["Ga", 0.3333, 0.5, 0.1655], ["Ga", 0.5, 0.8333, 0.1655], ["Ga", 0.5, 0.3333, 0.1655], ["Ga", 0.6667, 0.6667, 0.1655], ["Ga", 0.8333, 1.0, 0.1655], ["Ga", 0.6667, 0.1667, 0.1655], ["Ga", 0.8333, 0.5, 0.1655], ["Ga", 0.0, 0.8333, 0.1655], ["Ga", 1.0, 0.3333, 0.1655], ["N", 0.0, 0.5, 0.1791], ["N", 0.1667, 0.8333, 0.1791], ["N", 0.0, 0.0, 0.1791], ["N", 0.1667, 0.3333, 0.1791], ["N", 0.3333, 0.6667, 0.1791], ["N", 0.3333, 0.1667, 0.1791], ["N", 0.5, 0.5, 0.1791], ["N", 0.6667, 0.8333, 0.1791], ["N", 0.5, 0.0, 0.1791], ["N", 0.6667, 0.3333, 0.1791], ["N", 0.8333, 0.6667, 0.1791], ["N", 0.8333, 0.1667, 0.1791], ["Ga", 0.0, 0.5, 0.2207], ["Ga", 0.1667, 0.8333, 0.2207], ["Ga", 0.0, 0.0, 0.2207], ["Ga", 0.1667, 0.3333, 0.2207], ["Ga", 0.3333, 0.6667, 0.2207], ["Ga", 0.3333, 0.1667, 0.2207], ["Ga", 0.5, 0.5, 0.2207], ["Ga", 0.6667, 0.8333, 0.2207], ["Ga", 0.5, 0.0, 0.2207], ["Ga", 0.6667, 0.3333, 0.2207], ["Ga", 0.8333, 0.6667, 0.2207], ["Ga", 0.8333, 0.1667, 0.2207], ["N", 0.1667, 0.6667, 0.2343], ["N", 0.3333, 1.0, 0.2343], ["N", 0.1667, 0.1667, 0.2343], ["N", 0.3333, 0.5, 0.2343], ["N", 0.5, 0.8333, 0.2343], ["N", 0.5, 0.3333, 0.2343], ["N", 0.6667, 0.6667, 0.2343], ["N", 0.8333, 1.0, 0.2343], ["N", 0.6667, 0.1667, 0.2343], ["N", 0.8333, 0.5, 0.2343], ["N", 0.0, 0.8333, 0.2343], ["N", 1.0, 0.3333, 0.2343], ["H", 0.3333, 1.0, 0.256], ["H", 0.1667, 0.1667, 0.256], ["H", 0.3333, 0.5, 0.256], ["H", 0.5, 0.8333, 0.256], ["H", 0.6667, 0.6667, 0.256], ["H", 0.6667, 0.1667, 0.256], ["H", 0.8333, 0.5, 0.256], ["H", 0.0, 0.8333, 0.256], ["H", 1.0, 0.3333, 0.256], ["O", 0.6598, 0.8282, 0.6378], ["O", 0.2581, 0.4181, 0.6844], ["O", 0.7708, 0.5741, 0.8529], ["O", 0.4434, 0.9123, 0.8586], ["O", 0.0841, 0.7644, 0.9143], ["Zr", 0.8389, 0.0076, 0.6605], ["O", 0.9017, 0.6778, 0.8018], ["O", 0.7032, 0.5345, 0.6875], ["O", 0.7643, 0.622, 0.9092], ["O", 0.4737, 0.8353, 0.9139], ["O", 0.9036, 0.094, 0.7032], ["Sc", 0.8216, 0.2768, 0.8818], ["O", 0.1579, 0.8387, 0.6333], ["O", 0.2195, 0.5825, 0.9083], ["Zr", 0.2821, 0.2772, 0.6602], ["O", 0.9682, 0.8707, 0.7462], ["Zr", 0.8274, 0.4546, 0.6627], ["Zr", 0.7089, 0.5322, 0.7856], ["Zr", 0.181, 0.9949, 0.9366], ["O", 0.9576, 0.2162, 0.8973], ["Zr", 0.4968, 0.138, 0.6614], ["O", 0.7872, 0.0217, 0.8591], ["O", 0.2099, 0.874, 0.8092], ["O", 0.3174, 0.6636, 0.9605], ["O", 0.8239, 0.6472, 0.6366], ["O", 0.1753, 0.3481, 0.9618], ["O", 0.7664, 0.3972, 0.804], ["O", 0.4009, 0.7334, 0.8045], ["Zr", 0.9472, 0.6865, 0.8834], ["Zr", 0.5904, 0.5023, 0.8795], ["O", 0.9669, 0.945, 0.8156], ["O", 0.3223, 0.4452, 0.7936], ["Zr", 0.6522, 0.9962, 0.9386], ["Zr", 0.0854, 0.9216, 0.7883], ["O", 0.5273, 0.0683, 0.7963], ["O", 0.2899, 0.5887, 0.8505], ["Zr", 0.9762, 0.0589, 0.8701], ["O", 0.2201, 0.3497, 0.9087], ["O", 0.9646, 0.6446, 0.6801], ["Sc", 0.4894, 0.8441, 0.6618], ["O", 0.5365, 0.3162, 0.8943], ["O", 0.9537, 0.3888, 0.6837], ["O", 0.6076, 0.0392, 0.7348], ["Zr", 0.0446, 0.0317, 0.7144], ["Zr", 0.3305, 0.3073, 0.7644], ["O", 0.8099, 0.6646, 0.9619], ["O", 0.6678, 0.0158, 0.6761], ["O", 0.8746, 0.4626, 0.9004], ["O", 0.1935, 0.4534, 0.7425], ["O", 0.114, 0.0998, 0.673], ["Zr", 0.8386, 0.5079, 0.9408], ["Zr", 0.8954, 0.6992, 0.7174], ["Sc", 0.2657, 0.5901, 0.776], ["Zr", 0.0143, 0.83, 0.6574], ["O", 0.0405, 0.6491, 0.7326], ["Zr", 0.4673, 0.0499, 0.7571], ["O", 0.2178, 0.6244, 0.6929], ["O", 0.4377, 0.4399, 0.8498], ["O", 0.6903, 0.3499, 0.9601], ["Sc", 0.4607, 0.6035, 0.8245], ["O", 0.6679, 0.8456, 0.9639], ["O", 0.491, 0.487, 0.6382], ["Sc", 0.6441, 0.6472, 0.6598], ["O", 0.4261, 0.2622, 0.686], ["O", 0.1377, 0.2371, 0.8526], ["Sc", 0.3037, 0.2613, 0.8298], ["O", 0.2318, 0.1403, 0.792], ["O", 0.079, 0.6823, 0.8527], ["O", 0.079, 0.0643, 0.9077], ["Sc", 0.0329, 0.4639, 0.7241], ["Zr", 0.4816, 0.1204, 0.8829], ["Zr", 0.6736, 0.7029, 0.937], ["O", 0.6641, 0.2264, 0.8546], ["O", 0.8629, 0.3131, 0.7389], ["Zr", 0.9548, 0.5283, 0.824], ["O", 0.8488, 0.151, 0.9571], ["Zr", 0.1599, 0.4293, 0.8745], ["O", 0.9471, 0.9402, 0.6324], ["O", 0.5073, 0.5843, 0.9085], ["O", 0.4813, 0.2359, 0.7474], ["Zr", 0.1523, 0.4943, 0.6575], ["O", 0.3167, 0.6617, 0.6369], ["O", 0.495, 0.9967, 0.6336], ["O", 0.3306, 0.9903, 0.9104], ["O", 0.6481, 0.1033, 0.9019], ["O", 0.6666, 0.2718, 0.6913], ["O", 0.9898, 0.4912, 0.6336], ["O", 0.5061, 0.9889, 0.9622], ["O", 0.5168, 0.6943, 0.6854], ["Zr", 0.3656, 0.5771, 0.7141], ["O", 0.5023, 0.5465, 0.9614], ["Zr", 0.0396, 0.1905, 0.9351], ["O", 0.3921, 0.9441, 0.6859], ["Zr", 0.5733, 0.3805, 0.7152], ["O", 0.2677, 0.9243, 0.7488], ["O", 0.3566, 0.1666, 0.6352], ["Zr", 0.5758, 0.2318, 0.8188], ["O", 0.4536, 0.4604, 0.7322], ["O", 0.9994, 0.5286, 0.9615], ["O", 0.1058, 0.8832, 0.6995], ["O", 0.9324, 0.8519, 0.8685], ["O", 0.7267, 0.8836, 0.9111], ["Sc", 0.8064, 0.7655, 0.8314], ["Zr", 0.6037, 0.8786, 0.8764], ["O", 0.8675, 0.152, 0.6339], ["Zr", 0.2774, 0.7732, 0.9289], ["O", 0.3088, 0.1511, 0.9597], ["Zr", 0.7647, 0.1647, 0.7109], ["O", 0.1138, 0.5794, 0.8002], ["O", 0.6638, 0.3112, 0.6364], ["O", 0.3998, 0.1599, 0.8452], ["O", 0.6154, 0.7264, 0.8547], ["O", 0.8528, 0.8289, 0.6866], ["O", 0.5091, 0.3565, 0.7975], ["O", 0.0216, 0.0226, 0.9601], ["O", 0.3532, 0.7243, 0.7397], ["O", 0.1853, 0.1804, 0.7368], ["Zr", 0.2866, 0.7751, 0.8323], ["O", 0.9799, 0.3964, 0.8529], ["Zr", 0.3281, 0.5099, 0.9355], ["Zr", 0.2359, 0.8049, 0.7142], ["O", 0.1756, 0.3466, 0.6336], ["O", 0.6446, 0.6542, 0.8021], ["O", 0.7384, 0.5425, 0.743], ["O", 0.1979, 0.8514, 0.9619]]}, "definitions": "The barrier for holes is the channel's valence edge less the insulator's, and that for electrons is the insulator's conduction edge less the channel's. By our own rule, the glass's valence edge passes over one filled level for every 20 anions, which in oxides usually puts it 0.2 to 0.7 eV under the highest, and with nitrogen can put it further. Its conduction edge passes over up to as many empty levels that are spread over fewer than ten atoms.", "run_times": ["r²SCAN and HSE06 on the channel's crystal (4 atoms): 11 s on 16 vCPUs (Intel Xeon).", "melt, quench and vibrations of the glass with PET-MAD, 6 runs (87 atoms): 1,671 to 1,768 s each on 4 vCPUs (AMD EPYC).", "r²SCAN relaxation of the glass in the DFT code, 6 runs (87 atoms): 64 to 250 s each on 16 vCPUs (AMD EPYC, Intel Xeon).", "levels of the glass in the DFT code, once with HSE06 and twice with dielectric-dependent PBE0, 6 runs (87 atoms): 143 to 413 s each on 16 vCPUs (AMD EPYC).", "melt and quench of the insulator on the channel with PET-MAD, 10 runs (293 atoms): 1,085 to 1,841 s each on 16 vCPUs (AMD EPYC, Intel Xeon).", "r²SCAN relaxation of the stack in the DFT code, 10 runs (383 atoms): 348 to 1,406 s each on 16 vCPUs (AMD EPYC, Intel Xeon)."]}